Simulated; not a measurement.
{"formula": "ScPd2InGa2", "space_group": "P-3m1", "property": "orbital make-up of the electronic states", "method": {"name": "r²SCAN, with Löwdin's projections of the states", "program": "our DFT code", "known_error": "In our tests on 61 crystals, our DFT code and VASP agreed within 0.05 eV on a centre and 1 point on a share nine times in ten, but another choice of orbitals often changes a share by 10 to 60% of itself, and typically moves a centre by 0.1 eV, or by 0.3 for an early metal's d and 0.7 for a metal's p."}, "notes": ["Our DFT code projects the states on free atoms' orbitals, made orthogonal by Löwdin's method, and our own script averages over energy, so counts and shares are approximate.", "A shell's centre is the mean energy of the middle 80% of its filled states, over all its element's atoms, and its marks are the means around their 10% and 90% points. Its count includes its share of the bonds, so a formally empty shell has one too.", "Energies are from the Fermi level, and states are counted down to −12 eV, or −17 for Sc 3d, In 5s, In 5p, Ga 4s and Ga 4p. A shell may have gaps between its marks, so its centre is a mean and needn't be a level. Weight in a distant band can pull a mark far out, and the centre too.", "Densities of states are of both spins, and are converged to about 5%, except beside narrow peaks and in dips. Those at the Fermi level are averaged over about 0.1 eV, so beside a steep edge they take in its tail.", "The rest of the states lies in shells that aren't named, such as most elements' outer s, or in no orbital, as between the atoms. Most metals' empty p shells aren't projected on, so their neighbours' counts and shares take in part of that weight.", "The d shell of Sc is wide enough to take in part of the neighbours' states, so its weight in the filled states and at the Fermi level can be too high.", "These states are calculated without spin–orbit coupling, which would split In 5p."], "structure": {"cell": {"a": 4.421, "c": 6.115}, "sites": [["Sc", "1a", 0, 0, 0], ["Pd", "2d", "1/3", "2/3", 0.2535], ["In", "1b", 0, 0, 0.5], ["Ga", "2d", "1/3", "2/3", 0.783]], "relaxed_in": "r²SCAN", "starting_structure": "a calculated one from the Alexandria database"}, "values": {"filled_shells": {"Sc 3d": {"electrons_per_atom": 1.9, "centre_eV": -2.23, "lower_mark_eV": -6.2, "upper_mark_eV": -0.2}, "Pd 4d": {"electrons_per_atom": 9.3, "centre_eV": -3.52, "lower_mark_eV": -4.9, "upper_mark_eV": -2.0}, "In 5s": {"electrons_per_atom": 1.0, "centre_eV": -6.19, "lower_mark_eV": -9.1, "upper_mark_eV": -1.7}, "In 5p": {"electrons_per_atom": 2.0, "centre_eV": -3.76, "lower_mark_eV": -8.0, "upper_mark_eV": -0.7}, "Ga 4s": {"electrons_per_atom": 1.2, "centre_eV": -6.73, "lower_mark_eV": -8.9, "upper_mark_eV": -1.4}, "Ga 4p": {"electrons_per_atom": 2.2, "centre_eV": -3.35, "lower_mark_eV": -6.9, "upper_mark_eV": -0.6}}, "states_at_the_fermi_level_per_eV_per_atom": 0.47, "mean_states_per_eV_per_atom_in_ranges_from_the_fermi_level": {"−1.5 to 0 eV": 0.42, "−0.3 to 0 eV": 0.46, "0 to 0.3 eV": 0.45, "0 to 1.5 eV": 0.41}, "shares_at_the_fermi_level_percent": {"Sc 3d": 33, "Ga 4p": 26, "Pd 4d": 19, "In 5p": 9, "Ga 4s": 5, "In 5s": 2, "the rest": 5}, "states_at_the_fermi_level_per_eV_per_atom_of_its_element": {"Sc 3d": 0.94, "Pd 4d": 0.27, "In 5s": 0.064, "In 5p": 0.26, "Ga 4s": 0.069, "Ga 4p": 0.37}}, "ground_state": {"method": "r²SCAN", "program": "our DFT code", "energy_above_hull_meV_per_atom": 92, "magnetic_order": "none"}, "notes_on_the_results": {"notes": ["Within 1.5 eV of the Fermi level the density of states, per eV and atom and averaged over about 0.1 eV, is highest (0.55) at the upper end of that range. Within 1.5 eV of the Fermi level it is lowest (0.32) at +0.90 eV."]}, "run_times": {"this_property": ["Our DFT code, r²SCAN single point with density of states (6 atoms, 486 k-points, 3,179-point k-mesh for the density of states): 11 s on 16 vCPUs (AMD EPYC)."]}}